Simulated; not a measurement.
{"formula": "Mg2Au4GaSn", "space_group": "R-3m", "property": "Mössbauer parameters", "of": {"nucleus": "119Sn"}, "method": {"name": "r²SCAN", "program": "dft", "known_error": "In our tests its isomer shifts missed 27 measured ones by 0.12 mm/s on average, and its splittings were typically a quarter off, and too large for tin(II)."}, "notes": ["The parameters are for atoms at rest. Velocities are for the γ ray of 23.87 keV. The splitting has the sign of eQVzz, for the excited level's tabulated quadrupole moment Q of −132 mb (Stone, IAEA, INDC(NDS)-0833, 2021).", "The isomer shift is against CaSnO₃ or SnO₂, from the density at the nucleus by a straight line that is fitted to the measured shifts of 27 sites. How well it ranks similar crystals hasn't been tested.", "Spin–orbit coupling is left out, which can move the gradients at and beside Au and Sn. In our tests it moved some heavy elements' by next to nothing, and Bi's in Bi₂Se₃ by over half."], "structure": {"cell": {"a": 4.651, "c": 23.408}, "sites": [["Mg", "6c", 0, 0, 0.2501], ["Au", "6c", 0, 0, 0.1167], ["Au", "6c", 0, 0, 0.3684], ["Ga", "3a", 0, 0, 0], ["Sn", "3b", 0, 0, 0.5]], "relaxed_in": "r²SCAN", "starting_structure": "a calculated one from the Alexandria database"}, "values": {"sites": {"Sn": {"isomer_shift_mm_per_s": 2.28, "quadrupole_splitting_mm_per_s": -0.4, "Vzz_1e21_V_per_m2": 4.8, "asymmetry": 0, "Vzz_axis": "along c (towards a neighbouring Au)"}}}, "ground_state": {"method": "r²SCAN", "program": "dft", "energy_above_hull_meV_per_atom": 95, "magnetic_order": "none"}, "notes_on_the_results": {"notes": ["By Löwdin's projections, Sn's valence shell holds 1.75 s and 3.35 p electrons, of which the p orbital along the axis of Vzz holds 1.09 electrons, and the two across it 1.13 each on average. These counts move charge from anions to cations, so they compare only between sites with like neighbours, and to about 0.03 electron. In our tests an imbalance of under 0.2 electron followed the gradient poorly. In a few test crystals an s electron was worth about +3.6 mm/s of shift, and a p electron −0.4."]}, "run_times": {"this_property": ["r²SCAN single point with electric field gradients, 2 runs (8 atoms): 9 s (1,372 k-points) and 15 s (2,916 k-points) on 16 vCPUs (AMD EPYC).", "r²SCAN single point (8 atoms, 784 k-points): 35 s on 4 vCPUs (Intel Xeon).", "Together these used 8.7 vCPU-minutes."]}}